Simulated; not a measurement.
{"formula": "YMg4Au5", "space_group": "P4/mmm", "property": "optical response and colour of a metal", "method": {"name": "r²SCAN", "program": "dft", "known_error": "In our tests on 21 metals, its reflectance near 633 nm missed the measured one by 4 percentage points in the median, but by 19 to 28 in copper, TiN and AuAl₂, and in an earlier test by 38 in VN."}, "notes": ["The spectrum is that of independent particles, without local fields or spin–orbit coupling. The free electrons' damping isn't calculated, but taken as 0.1 eV. The transitions between bands are smeared by 0.1 eV, and their lifetimes, which would smooth peaks and dips, are left out.", "A reflectance is a flat surface's at normal incidence, and the colour is that of its mirror reflection in daylight. They and ε are means over polarisations. The film is free-standing and has that mean ε, and the sunlight is AM1.5G. The sphere is far smaller than the wavelength, and a value for a range is a mean over photon energy. The dip is the lowest clear local minimum from 390 to 750 nm, and its place is only rough.", "r²SCAN puts the filled d bands of Au too high, so any transitions from them begin too low, in a true metal by some tenths of an eV.", "The lowest plasmon is taken as the first energy at which ε₁ rises through zero with an ε₂ under 2, or under 5 if that zero is sharp."], "values": {"unscreened_plasma_energy_of_free_electrons_eV": 6.91, "least_unscreened_plasma_energy_over_polarisations_eV": 6.46, "polarisation_of_plasmon_and_onset": "none, as they are those of the mean ε", "lowest_plasmon_eV": null, "interband_onset_eV": null, "reflectance_percent": {"450 nm": 76, "550 nm": 77, "633 nm": 74, "650 nm": 74}, "permittivity_at_633_nm": {"ε1": -17, "ε2": 15}, "dip_in_reflectance": {"wavelength_nm": 620, "reflectance_percent": 74}, "interband_ε2": {"0.5 eV": 96, "0.75 eV": 36, "1 eV": 23, "1.25 eV": 22, "1.5 eV": 20, "2 eV": 14, "3 eV": 4.7, "5 eV": 4.1}, "plasmonic_quality_−ε1/ε2_at_633_nm": 1.1, "colour_CIELAB": {"L*": 90, "a*": -3, "b*": 0, "C*": 3}, "sunlight_absorbed_by_an_opaque_piece_percent": 20, "daylight_through_a_10_nm_film_percent": 26, "width_of_hyperbolic_range_eV": 0.0, "absorption_of_a_small_sphere_in_water_um2_per_um3": {"400 to 700 nm": 17, "700 to 1350 nm": 2.7}, "mean_interband_ε2_from_800_to_2500_nm": 32}, "structure": {"cell": {"a": 3.354, "c": 16.535}, "sites": [["Y", "1a", 0, 0, 0], ["Mg", "2g", 0, 0, 0.2136], ["Mg", "2g", 0, 0, 0.405], ["Au", "1d", 0.5, 0.5, 0.5], ["Au", "2h", 0.5, 0.5, 0.117], ["Au", "2h", 0.5, 0.5, 0.3097]], "relaxed_in": "r²SCAN", "starting_structure": "a calculated one from the Alexandria database"}, "ground_state": {"method": "r²SCAN", "program": "dft", "energy_above_hull_meV_per_atom": 28, "magnetic_order": "none"}, "notes_on_the_results": {"notes": ["The free electrons' plasma energy is 6.91 eV (7.1 across c and 6.5 along c). The mean ε₁ first rises through zero at 4.85 eV, but with an ε₂ of 3.7 that is too damped to count as a plasmon. With such a loss a zero counts only if its width is under a fifth of its energy, and this one's width is 4.57 eV. The mean ε has no plasmon up to 21 eV.", "Up to 8 eV, the mean ε₂ of the transitions between bands has a local peak of 4.8 at 5.4 eV. It is already over 1 at 0.3 eV, the lowest energy that is looked at, so no onset is given.", "At 633 nm, by axis, ε is −20 + 15i across c and −11 + 15i along c. Depending on the polarisation, it reflects 78% across c and 67% along c, a contrast of 11 points.", "Between 0.5 and 5 eV, a small sphere of it in water absorbs with its most prominent peak at 3.97 eV, where its cross-section for each volume is 136 μm² per μm³ and ε is −3.0 + 2.5i. The sphere's plasmon needs ε₁ near −3.5 and a small ε₂.", "From 4.58 eV to 5.37 eV, ε₁ is negative for one polarisation and positive for another, and that is the widest of several such stretches. But to count as hyperbolic it has to be larger in size than ε₂ in both, and no such range is 0.05 eV wide. Within that stretch it comes nearest at 4.75 eV, where ε is −0.60 + 3.4i across c and 0.59 + 3.5i along c."]}, "run_times": {"this_property": ["r²SCAN single point with independent-particle optics (10 atoms, 324 k-points, 162-point k-mesh for the optics, 136 bands, k·p interpolation between the k-points): 71 s on 4 vCPUs (AMD EPYC)."]}}